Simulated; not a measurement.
{"formula": "YNi5P2", "space_group": "Immm", "property": "orbital make-up of the electronic states", "method": {"name": "r²SCAN, with Löwdin's projections of the states", "program": "our DFT code", "known_error": "In our tests on 61 crystals, our DFT code and VASP agreed within 0.05 eV on a centre and 1 point on a share nine times in ten, but another choice of orbitals often changes a share by 10 to 60% of itself, and typically moves a centre by 0.1 eV, or by 0.3 for an early metal's d and 0.7 for a metal's p."}, "notes": ["Our DFT code projects the states on free atoms' orbitals, made orthogonal by Löwdin's method, and our own script averages over energy, so counts and shares are approximate.", "A shell's centre is the mean energy of the middle 80% of its filled states, over all its element's atoms, and its marks are the means around their 10% and 90% points. Its count includes its share of the bonds, so a formally empty shell has one too.", "Energies are from the Fermi level, and states are counted down to −12 eV, or −17 for Y 4d and P 3p. A shell may have gaps between its marks, so its centre is a mean and needn't be a level. Weight in a distant band can pull a mark far out, and the centre too.", "Densities of states are of both spins, and are converged to about 5%, except beside narrow peaks and in dips. Those at the Fermi level are averaged over about 0.1 eV, so beside a steep edge they take in its tail.", "The rest of the states lies in shells that aren't named, such as most elements' outer s, or in no orbital, as between the atoms. Most metals' empty p shells aren't projected on, so their neighbours' counts and shares take in part of that weight.", "The d shell of Y is wide enough to take in part of the neighbours' states, so its weight in the filled states and at the Fermi level can be too high."], "caution": "The crystal's structure or ground state is in some doubt; see the notes after the results.", "values": {"filled_shells": {"Y 4d": {"electrons_per_atom": 2.3, "centre_eV": -3.18, "lower_mark_eV": null, "upper_mark_eV": -0.7}, "Ni 3d": {"electrons_per_atom": 8.8, "centre_eV": -2.29, "lower_mark_eV": -4.2, "upper_mark_eV": -0.9}, "P 3p": {"electrons_per_atom": 3.8, "centre_eV": -5.47, "lower_mark_eV": -7.3, "upper_mark_eV": -1.9}}, "states_at_the_fermi_level_per_eV_per_atom": 0.72, "mean_states_per_eV_per_atom_in_ranges_from_the_fermi_level": {"−1.5 to 0 eV": 1.08, "−0.3 to 0 eV": 0.72, "0 to 0.3 eV": 0.66, "0 to 1.5 eV": 0.45}, "shares_at_the_fermi_level_percent": {"Ni 3d": 71, "P 3p": 14, "Y 4d": 8, "the rest": 7}, "states_at_the_fermi_level_per_eV_per_atom_of_its_element": {"Y 4d": 0.44, "Ni 3d": 0.82, "P 3p": 0.41}}, "structure": {"cell": {"a": 3.649, "b": 6.403, "c": 8.728}, "sites": [["Y", "2a", 0, 0, 0], ["Ni", "2d", 0.5, 0, 0.5], ["Ni", "8l", 0, 0.1891, 0.3467], ["P", "4j", 0.5, 0, 0.2536]], "relaxed_in": "r²SCAN", "starting_structure": "a calculated one from the Alexandria database"}, "ground_state": {"method": "r²SCAN", "program": "our DFT code", "energy_above_hull_meV_per_atom": 9, "magnetic_order": "ferromagnetic", "kind_of_order_is_decided_in_this_method": false}, "notes_on_the_results": {"notes": ["Part of Y 4d lies far down, among the s bands, which pull its lower mark down to −8.8 eV, so that isn't given as a value.", "Within 1.5 eV of the Fermi level the density of states, per eV and atom and averaged over about 0.1 eV, is highest (2.18) at −1.40 eV. Within 1.5 eV of the Fermi level it is lowest (0.28) at the upper end of that range.", "The remaining notes are on the crystal's structure and ground state.", "The magnetic order is undecided, since the lowest states are too close to rank with confidence. DFT often gives a metal weak moments that the real one lacks, so this one's may not be real."]}, "run_times": {"this_property": ["Our DFT code, r²SCAN single point with density of states (8 atoms, 11×11×11 k-mesh, 21×21×21 k-mesh for the density of states, spin-polarised): 2.1 min on 16 vCPUs (AMD EPYC)."]}}